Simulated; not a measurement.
{"material": "Al0.75Sc0.25N with Y on 16.7% of the cation sites, as a (0001) film at +2% biaxial strain", "wanted": "its permittivity, stiffness and piezoelectric constants", "series": ["Wurtzites with 8 Y on cation sites, in a cell of 48 formula units, as a film at +2% strain: the host changes", "Al0.75Sc0.25N with 8 X on cation sites, in a cell of 48 formula units, as a film at +2% strain: the element X changes", "Al0.75Sc0.25N with n Y on cation sites, in a cell of 48 formula units, as a film at +2% strain: the number n changes", "Al0.75Sc0.25N with 8 Y on cation sites, in a cell of 48 formula units, as a film: the strain changes"], "method": "Plane-wave PAW DFT in our DFT code, at 0 K, in a neutral periodic cell of 48 formula units, Al28Sc12Y8N48, with a smooth cutoff centred at 570 eV (510 in HSE06). Structures were searched with the learned potential PET-MAD, and relaxed on the forces of r²SCAN+rVV10. The cations are in one fixed quasi-random arrangement. The film is a bulk cell with no surfaces, whose plane is held at this strain from the same composition's stress-free wurtzite phase (positive is tensile). Its height is free. Values in r²SCAN, PBEsol and LDA are each relaxed again in that functional, on its own lattice. Gaps are between the last filled and the first empty level on four k-points that include Γ, after a search for lower electronic states, and HSE06's are on the r²SCAN+rVV10 structures. Optical permittivities and Born charges are by perturbation theory, on k-points that our DFT code refines. The ions' harmonic response, the stiffness and the Berry phases are by finite differences on the k-point (¼, ¼, ¼).", "definitions": "Permittivities are relative and at fixed strain, stiffnesses are at fixed field, and piezoelectric constants are the proper ones. All are those of one domain, with no part from moving walls, hopping defects or a change of phase. Axis 3 is c, from a cation to the anion that it bonds along c, and the tensors are averaged about it. d33f = e33/C33 and e31f = e31 − e33·C13/C33 are a clamped film's, kt² = e33²/(e33² + ε₀·ε33·C33), and the sound speed is the longitudinal one at open circuit. Stiffnesses are the slopes of the stress in the strained state, and C13 is that of σ3. The effective polar frequency is that at which one vibration with all the Born charges' strength would give the ions' part of the permittivity. The shifts are means along axis 3, for a field or a strain along it, and linearity is tested only there. Coordinations are Hoppe's effective ones.", "known_errors": ["Mean errors of r²SCAN+rVV10 against measurements at room temperature, with marks that were set beforehand: undoped wurtzites' stiffness, 5% on 15 values (mark 10%); undoped wurtzites' piezoelectric constants, 17% on 6 values (mark 20%); undoped wurtzites' static permittivity, 8% on 5 values (mark 15%); AlScN's stiffness, 5% on 14 values (mark 10%) and 8% on 6 changes with doping (mark 50%); AlScN's piezoelectric constants e, 10% on 11 values (mark 20%) and 22% on 2 changes with doping (mark 50%); AlScN's piezoelectric constants d, 13% on 7 values (mark 30%); d33 in wurtzite alloys other than AlScN, 57% on 4 values (mark 30%), which misses; their gain in d33, 37% on 6 changes with doping (mark 50%); AlN alloys' coupling, 36% on 7 values (mark 30%) and 65% on 2 changes with doping (mark 50%), which misses; AlN alloys' sound speed, 6% on 5 values (mark 7%) and 20% on 3 changes with doping (mark 50%); AlN alloys' static permittivity, 19% on 8 values (mark 20%); wurtzites' optical permittivity, 12% on 11 values (mark 10%) and 37% on 5 changes with doping (mark 50%), which misses.", "For AlN and its alloys alone, the sizes were off by these amounts: static permittivity −35 to +15% (9 values); constants e −13 to +24% (14 values); constants d −22 to +28% (9 values); coupling −4 to +94% (7 values); stiffness −16 to +14% (19 values); optical permittivity −6 to −3% (3 values).", "Most alloys' measured values are films' or resonators', and laboratories differ by up to about half, so that error may not all be the method's. Strained films, GaN's piezoelectric constants and hosts other than AlN, GaN and ZnO weren't checked against measurements.", "Against denser k-meshes, in three alloys, the semilocal permittivities, stiffnesses and e33 moved by 0.2% at most, and the shears' e by under 2%.", "In 8 polar cells VASP, along our DFT code's patterns of shifts, differed on average by 12.6% in the ions' part of ε33, 1.2% in e33 and 0.3% in C33.", "In 12 nitride alloys, the standard deviation between two or three quasi-random arrangements was 0 to 8% in e33, 1 to 12% in d33f and 0 to 5% in ε33."], "phases": {"wurtzite": {"static_permittivity_33": {"r²SCAN+rVV10": 16.03, "r²SCAN": 16.0, "PBEsol": 17.71, "LDA": 17.51}, "static_permittivity_11": {"r²SCAN+rVV10": 10.67, "r²SCAN": 10.74, "PBEsol": 11.21, "LDA": 11.0}, "optical_permittivity_33": {"r²SCAN+rVV10": 5.5, "r²SCAN": 5.46, "PBEsol": 6.09, "LDA": 6.04}, "optical_permittivity_11": {"r²SCAN+rVV10": 5.28, "r²SCAN": 5.25, "PBEsol": 5.77, "LDA": 5.74}, "e33_C_per_m2": {"r²SCAN+rVV10": 3.08, "r²SCAN": 2.99, "PBEsol": 3.42, "LDA": 3.57}, "e31_C_per_m2": {"r²SCAN+rVV10": -0.71, "r²SCAN": -0.67, "PBEsol": -0.77, "LDA": -0.83}, "e15_C_per_m2": {"r²SCAN+rVV10": -0.17, "r²SCAN": -0.16, "PBEsol": -0.17, "LDA": -0.18}, "d33f_pm_per_V": {"r²SCAN+rVV10": 18.36, "r²SCAN": 17.67, "PBEsol": 23.79, "LDA": 24.02}, "e31f_C_per_m2": {"r²SCAN+rVV10": -2.98, "r²SCAN": -2.81, "PBEsol": -3.72, "LDA": -3.99}, "thickness_coupling_kt2_percent": {"r²SCAN+rVV10": 28.5, "r²SCAN": 27.1, "PBEsol": 34.1, "LDA": 35.6}, "C33_GPa": {"r²SCAN+rVV10": 168, "r²SCAN": 169, "PBEsol": 144, "LDA": 149}, "C11_GPa": {"r²SCAN+rVV10": 251, "r²SCAN": 250, "PBEsol": 243, "LDA": 256}, "C12_GPa": {"r²SCAN+rVV10": 134, "r²SCAN": 129, "PBEsol": 135, "LDA": 145}, "C13_GPa": {"r²SCAN+rVV10": 124, "r²SCAN": 121, "PBEsol": 124, "LDA": 132}, "C44_GPa": {"r²SCAN+rVV10": 104, "r²SCAN": 103, "PBEsol": 101, "LDA": 106}, "sound_speed_along_c_km_per_s": {"r²SCAN+rVV10": 7.94, "r²SCAN": 7.92, "PBEsol": 7.63, "LDA": 7.75}, "gap_eV": {"r²SCAN+rVV10": 3.07, "r²SCAN": 3.14, "PBEsol": 2.53, "LDA": 2.44, "HSE06": 3.88}, "lattice_constants_A": {"r²SCAN+rVV10": [3.419, 4.921], "r²SCAN": [3.421, 4.944], "PBEsol": [3.425, 4.87], "LDA": [3.401, 4.811]}, "what_explains_them_in_r²SCAN+rVV10": {"c_over_a": 1.439, "mean_u": 0.4132, "least_and_most_buckling_of_a_column_A": [0.19, 0.59], "volume_per_cation_site_A3": 24.9, "density_g_per_cm3": 3.721, "by_element": {"Al": {"coordination": 3.9, "bond_A": 1.929, "bader_charge_e": 2.48, "born_charge_11_33_e": [2.66, 2.78], "shift_against_N_pm_per_MV_per_cm": 0.37, "shift_against_N_pm_per_percent_of_strain": 1.46}, "Y": {"coordination": 4.2, "bond_A": 2.242, "bader_charge_e": 1.98, "born_charge_11_33_e": [3.2, 3.47], "shift_against_N_pm_per_MV_per_cm": 0.53, "shift_against_N_pm_per_percent_of_strain": 2.0}, "Sc": {"coordination": 4.1, "bond_A": 2.117, "bader_charge_e": 1.89, "born_charge_11_33_e": [2.99, 3.38], "shift_against_N_pm_per_MV_per_cm": 0.62, "shift_against_N_pm_per_percent_of_strain": 2.21}, "N": {"coordination": 3.6, "bond_A": 1.989, "bader_charge_e": -2.25, "born_charge_11_33_e": [-2.83, -3.04]}}, "mean_stress_in_the_plane_GPa": 4.4, "effective_polar_frequency_11_33_per_cm": [541, 415], "ions'_part_of_the_permittivity_33": {"linear": 10.54, "between fields of ±1 MV/cm": 10.51}, "with_the_ions_clamped": {"e33_C_per_m2": -0.36, "C33_GPa": 324}, "ions'_part_of_e33_C_per_m2": {"linear": 3.44, "between strains of ±0.5%": 3.45}}}}, "changes": {"from": "Al0.75Sc0.25N with Y on 16.7% of the cation sites, as a (0001) film at 0% biaxial strain", "the wurtzite phase's static permittivity along c": {"r²SCAN+rVV10": 1.67, "r²SCAN": 1.61, "PBEsol": 2.26, "LDA": 2.3, "methods_agree_on_the_sign": "yes"}, "the wurtzite phase's e33, in C/m²": {"r²SCAN+rVV10": 0.54, "r²SCAN": 0.54, "PBEsol": 0.69, "LDA": 0.7, "methods_agree_on_the_sign": "yes"}, "the wurtzite phase's d33 with its plane clamped, in pm/V": {"r²SCAN+rVV10": 5.31, "r²SCAN": 5.12, "PBEsol": 7.91, "LDA": 7.93, "methods_agree_on_the_sign": "yes"}, "the wurtzite phase's thickness coupling kt², in %": {"r²SCAN+rVV10": 7.8, "r²SCAN": 7.6, "PBEsol": 10.0, "LDA": 10.1, "methods_agree_on_the_sign": "yes"}, "the wurtzite phase's C33, in GPa": {"r²SCAN+rVV10": -26, "r²SCAN": -26, "PBEsol": -28, "LDA": -29, "methods_agree_on_the_sign": "yes"}}, "r²SCAN+rVV10_structure_of_the_wurtzite_phase": {"cell_A": [[10.256, 0.0, 0.0], [0.0, 11.842, 0.0], [0.0, 0.0, 9.841]], "fractional_positions": {"Al": "0.0016 0.0033 0.0066; 0.1629 0.2463 0.0159; 0.9913 0.1555 0.2506; 0.1677 0.4114 0.2481; 0.9946 0.0010 0.5052; 0.9971 0.1541 0.7581; 0.0034 0.4872 0.0131; 0.1590 0.9244 0.2587; 0.0083 0.5112 0.5035; 0.1618 0.7564 0.5132; 0.9960 0.6760 0.7627; 0.1576 0.9229 0.7510; 0.3450 0.1662 0.2595; 0.5034 0.4046 0.2658; 0.5151 0.2479 0.5043; 0.3341 0.4946 0.0212; 0.4975 0.7560 0.0091; 0.5008 0.9219 0.2525; 0.4900 0.7537 0.5015; 0.4916 0.9182 0.7616; 0.8444 0.2415 0.0077; 0.6676 0.1689 0.2480; 0.8330 0.2382 0.5009; 0.6763 0.1590 0.7626; 0.8305 0.7601 0.0124; 0.8349 0.9298 0.2489; 0.6646 0.4951 0.5032; 0.8455 0.9199 0.7664", "Y": "0.1605 0.2448 0.4776; 0.1703 0.4186 0.7528; 0.0084 0.6687 0.2288; 0.6664 0.0097 0.5016; 0.8460 0.4030 0.7311; 0.6663 0.4954 0.9909; 0.8387 0.7535 0.4864; 0.6661 0.6805 0.7441", "Sc": "0.1659 0.7587 0.9785; 0.3223 0.0012 0.0052; 0.4960 0.2492 0.9932; 0.3327 0.9895 0.4866; 0.3290 0.1599 0.7401; 0.4963 0.4099 0.7288; 0.3318 0.6803 0.2380; 0.3346 0.5095 0.4743; 0.3334 0.6724 0.7428; 0.6688 0.9977 0.9892; 0.8358 0.4030 0.2547; 0.6552 0.6694 0.2429", "N": "0.0023 0.0015 0.1978; 0.1678 0.2423 0.2176; 0.9772 0.1525 0.4402; 0.1557 0.4287 0.4475; 0.9981 0.9995 0.7005; 0.1470 0.2351 0.7036; 0.0021 0.1633 0.9561; 0.1701 0.4139 0.9835; 0.0093 0.4824 0.2030; 0.1769 0.7790 0.1860; 0.0238 0.6640 0.4538; 0.1461 0.9135 0.4530; 0.0047 0.5281 0.6969; 0.1535 0.7613 0.7189; 0.9846 0.6584 0.9674; 0.1507 0.9302 0.9417; 0.3304 0.0052 0.2256; 0.5011 0.2479 0.2070; 0.3618 0.1657 0.4565; 0.5119 0.4062 0.4634; 0.3283 0.9875 0.7075; 0.5193 0.2316 0.7019; 0.3172 0.1715 0.9557; 0.4746 0.4161 0.9441; 0.3388 0.4871 0.2215; 0.4965 0.7692 0.1991; 0.3247 0.6895 0.4600; 0.5000 0.9026 0.4416; 0.3407 0.5090 0.6824; 0.4888 0.7721 0.6931; 0.3450 0.6574 0.9709; 0.4891 0.9084 0.9530; 0.6627 0.0063 0.2125; 0.8355 0.2307 0.1982; 0.6715 0.1904 0.4374; 0.8404 0.4156 0.4751; 0.6677 0.9935 0.7390; 0.8351 0.2141 0.6916; 0.6829 0.1741 0.9527; 0.8571 0.3991 0.9660; 0.6564 0.4882 0.2177; 0.8238 0.7700 0.2113; 0.6417 0.6557 0.4658; 0.8470 0.9311 0.4386; 0.6650 0.4962 0.7068; 0.8540 0.7682 0.7144; 0.6657 0.6880 0.9790; 0.8504 0.9156 0.9603"}}, "run_times": ["one phase's search with PET-MAD, and its r²SCAN+rVV10 relaxations in our DFT code, 2 runs (96 atoms): 200 to 244 s each on 8 vCPUs (AMD EPYC).", "one phase's r²SCAN+rVV10 relaxations in our DFT code as a clamped film, with starts and steps from PET-MAD (96 atoms): 355 s on 8 vCPUs (Intel Xeon).", "r²SCAN+rVV10 relaxations and responses to fields and strains, for 1 phase, in our DFT code (96 atoms): 1,524 s on 16 vCPUs (AMD EPYC).", "the phases relaxed again in r²SCAN, in our DFT code, with steps from PET-MAD (96 atoms): 98 s on 8 vCPUs (Intel Xeon).", "r²SCAN relaxations and responses to fields and strains, for 1 phase, in our DFT code (96 atoms): 1,270 s on 16 vCPUs (Intel Xeon).", "the phases relaxed again in PBEsol, in our DFT code, with steps from PET-MAD (96 atoms): 99 s on 8 vCPUs (Intel Xeon).", "PBEsol relaxations and responses to fields and strains, for 1 phase, in our DFT code (96 atoms): 494 s on 16 vCPUs (Intel Xeon 6975P-C).", "the phases relaxed again in LDA, in our DFT code, with steps from PET-MAD (96 atoms): 225 s on 8 vCPUs (Intel Xeon).", "LDA relaxations and responses to fields and strains, for 1 phase, in our DFT code (96 atoms): 416 s on 16 vCPUs (AMD EPYC).", "HSE06 single points in our DFT code, with a search for lower electronic states (96 atoms): 157 s on 16 vCPUs (AMD EPYC)."]}